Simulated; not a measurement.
{"film": "amorphous In–Ga–Zn oxide (In:Ga:Zn = 2:1:1)", "defect": "one added H", "method": "Plane-wave PAW DFT in VASP 6.6.1, with the potentials In_d, Ga_d_GW, Zn, O and H, at 450 eV, in a periodic amorphous cell of about 72 metal atoms, made self-consistent at the one k-point (¼, ¼, ¼). Each run begins with a rough one in PBEsol, which in a charged cell gives a BRMIX warning, as it starts from neutral atoms. Every run is a single point at a structure that r²SCAN relaxed in our DFT code, in a cell that a learned potential had quenched. A defect's structure is a minimum from a search about one site. It needn't be the lowest there, nor its charge the stable one. The cell has one defect for about 100 O, and a uniform background cancels any charge. Its O are matched to the perfect film's by the least movement, which also names any vacant site, and a distance from the defect is from the nearest of that site and its H. r²SCAN and LAK are meta-GGAs, and HSE06 is a screened hybrid. A quadrupole coupling, as NMR sees it, is C_Q = eQV_zz/h, where V_zz is the largest principal value in size of the electric field gradient at the nucleus, with the atoms at rest and no spin. η is that tensor's asymmetry, from 0 to 1, and near 1 the sign of C_Q means little. Q is 2.85783 for ²H, −25.58 for ¹⁷O, 772 for ¹¹⁵In, 107 for ⁷¹Ga and 122 for ⁶⁷Zn, in mb (Pyykkö, Mol. Phys. 116, 1328, 2018), the last good to 8%. The cores are frozen, so their polarisation is left out. The atoms described are any H, any hydroxyl's O, the nearest metal to any H on metal and, where electrons are trapped, the nearby metal or pair of metals whose spheres gain most s electrons in r²SCAN. Beside an H, those must also match the metals that hold the electrons in our DFT code. If that leaves no O or no metal, the most changed one is added, which is that within 4 Å whose 1s level the defect moves most, up or down. In, Ga and Zn count as bonded to O within 2.65, 2.35 and 2.5 Å, and to H within 2.45, 2.2 and 2.25, and H to O within 1.3.", "film's_making": "The film is modelled by 8 cubic, periodic and stoichiometric cells of 171 atoms, with no surface and no hydrogen of their own. A learned potential cooled each from a melt, at 10 K/ps from 1,900 to 700 K, at no pressure. r²SCAN relaxed the cells to zero pressure, though a cube keeps a shear stress of about 1 GPa, and aged them: it put a vacancy (neutral, and +2) or a proton at each O, or a hydride beside each metal atom, relaxed, undid that and relaxed again, and kept any form that was over 0.04 eV lower with no O–O or metal–metal bond. A wider search can still find lower ones. A sputtered or ALD film isn't made so, and its structure may differ.", "known_errors": "Against PySCF's r²SCAN with all electrons in 11 small molecules, the gradients at In, Ga and Zn were on average 10 to 12% too small with the usual potentials, and 2 to 4% with semicore ones, which free the next s and p shells. With either they were about 4% too small at O, and 3% too large at H. In four cells of amorphous InGaZnO₄, semicore potentials raised In's by 10%, Ga's by 9% and Zn's by 4%. No value here is corrected for that. In five defects' cells with the usual potentials, a cutoff of 600 eV or four k-points moved an element's in r²SCAN by under 1% on average. No larger cell was tried, and no second code has repeated a film.", "lab_check": "Against seven measured couplings of Zn, Ga and O in crystalline oxides and hydroxides, r²SCAN's median miss was 20%, which misses our bar of 15%, LAK's 20% and HSE06's 18%. r²SCAN's were 20 to 26% too small at three Ga, 43% at the one Zn, and up to 17% too large at three O. With semicore potentials, which we tried afterwards, its median miss was 18%. We found none at In or H, or in a film.", "series": "Quadrupole couplings: added H atoms in amorphous In–Ga–Zn oxide (In:Ga:Zn = 2:1:1)", "cell": {"name": "cell 1, site 144", "atoms_with_no_defect": "In36 Ga18 Zn18 O99", "side_Å": 13.07, "film's_density_g/cm³": 6.1}, "charge": "+1", "hydrogen_is": "a hydroxyl", "atoms_within_4_Å_of_the_defect_or_described_below,_by_their_numbers_in_this_cell,_xyz_in_Å": "H 171: 0.00 0.00 0.00; O 123: 0.73 0.47 0.46; O 113: -1.49 -0.19 -1.42; Zn 68: -1.46 1.31 1.55; In 3: 1.96 1.02 -1.30; In 32: 1.94 -0.81 1.70; O 121: -2.18 -0.40 1.57; O 108: 1.34 -0.90 -2.19; In 19: -0.53 -1.94 -2.05; O 147: -1.32 -2.70 -0.25; O 101: -1.81 2.43 0.10; O 144: 0.29 2.36 -1.90; O 92: 1.86 -2.49 0.49; In 15: -3.07 -0.88 -0.21; In 17: -1.68 1.61 -2.31; Ga 50: 2.41 -2.26 -1.32; O 142: 1.09 -0.75 3.57; O 140: 2.56 1.32 2.51; O 89: 3.70 -0.88 -0.87; O 156: 3.18 2.31 -0.23; O 166: -1.02 1.96 3.27; In 27: 0.15 -3.92 0.52; In 20: -0.48 3.92 -0.57", "nuclei": [{"nucleus": "²H of atom 171", "is": "a hydroxyl's H", "neighbours_(and_how_many_O_each_metal_has)": "nearest O at 0.980 and 2.06 Å; its O has In at 2.16 Å (5 O), In at 2.22 Å (6 O)", "C_Q_MHz": {"r²SCAN": 0.256, "LAK": 0.255, "HSE06": 0.257}, "η": {"r²SCAN": 0.03, "LAK": 0.03, "HSE06": 0.03}}, {"nucleus": "¹⁷O of atom 123", "is": "a hydroxyl's O", "neighbours_(and_how_many_O_each_metal_has)": "In at 2.16 Å (5 O), In at 2.22 Å (6 O); H at 0.980 Å", "from_the_defect_Å": 0.98, "in_the_perfect_film": "Zn at 1.97 Å (4 O), In at 2.06 Å (5 O), In at 2.12 Å (5 O)", "moved_from_there_Å": 0.14, "in_the_perfect_film_in_r²SCAN": {"C_Q_MHz": 5.93, "η": 0.15}, "C_Q_MHz": {"r²SCAN": -5.47, "LAK": -5.73, "HSE06": -5.51}, "η": {"r²SCAN": 0.36, "LAK": 0.31, "HSE06": 0.39}}, {"nucleus": "⁶⁷Zn of atom 68", "is": "the most changed metal within 4 Å", "neighbours": "O at 1.86, 1.87 and 1.89 Å; nearest metal Zn at 3.18 Å", "from_the_defect_Å": 2.5, "in_the_perfect_film": "O at 1.91, 1.95, 1.97 and 2.01 Å; nearest metal Zn at 3.06 Å", "moved_from_there_Å": 0.64, "in_the_perfect_film_in_r²SCAN": {"C_Q_MHz": -8.4, "η": 0.94}, "C_Q_MHz": {"r²SCAN": 51.3, "LAK": 52.3, "HSE06": 52.0}, "η": {"r²SCAN": 0.11, "LAK": 0.11, "HSE06": 0.12}}], "other_atoms_within_4_Å": {"columns": "the atom (and its neighbours), its distance from the defect in Å, C_Q in MHz in the perfect film in r²SCAN, the same here in r²SCAN, LAK and HSE06, and η here in r²SCAN", "rows": ["O 113 (In3) 2.06 5.08 3.76 3.37 4.04 0.53", "In 3 (6 O, was 5 O) 2.56 254 236 233 248 0.23", "In 32 (5 O) 2.70 283 244 239 255 0.79", "O 121 (InGaZn) 2.72 5.41 4.29 3.96 4.50 0.15", "O 108 (In2GaZn) 2.72 2.18 -2.36 -2.25 -2.47 0.85", "In 19 (5 O) 2.87 -118 -180 -178 -189 0.61", "O 147 (In4) 3.02 2.88 2.80 2.44 3.04 0.16", "O 101 (In2GaZn) 3.03 3.70 3.85 3.63 3.98 0.59", "O 144 (In3Zn) 3.05 -1.97 -2.28 -2.18 -2.45 0.58", "O 92 (In2Ga) 3.15 4.10 4.43 4.13 4.68 0.61", "In 15 (6 O, was 5 O) 3.20 -314 -306 -304 -325 0.44", "In 17 (5 O) 3.27 -156 181 179 190 0.97", "Ga 50 (5 O) 3.56 13.4 13.0 13.0 13.5 0.61", "O 142 (In2Zn2) 3.81 2.19 2.39 2.13 2.58 0.79", "O 140 (In2GaZn) 3.82 3.88 3.28 3.07 3.45 0.13", "O 89 (In2GaZn, was InGaZn) 3.90 -2.39 -2.22 -2.01 -2.42 0.79", "O 156 (In2Ga) 3.94 4.41 4.55 4.21 4.80 0.58", "O 166 (InZn3) 3.94 -3.31 -2.49 -2.39 -2.66 0.27", "In 27 (6 O) 3.95 204 -217 -215 -228 0.93", "In 20 (5 O) 3.99 -207 -194 -193 -206 0.56"]}, "run_times": ["r²SCAN ground state, with core levels and field gradients, in VASP, 2 runs (171 to 172 atoms): 657 to 870 s each on 16 vCPUs (AMD EPYC).", "LAK ground state, with core levels and field gradients, in VASP (172 atoms): 573 s on 16 vCPUs (Intel Xeon).", "HSE06 ground state, with core levels and field gradients, in VASP (172 atoms): 5,175 s on 16 vCPUs (Intel Xeon)."]}